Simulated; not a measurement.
{"formula": "W2SeS3", "space_group": "Pm", "property": "electric field gradients and quadrupole couplings", "method": {"name": "r²SCAN+rVV10", "program": "dft", "known_error": "In our tests on 74 crystals, 83 quadrupole couplings of various elements lay typically 10% from the measured ones, and within 25% four times in five, though small ones can be far off."}, "notes": ["The gradients are for atoms at rest. Vzz is the tensor's principal value of largest size. A coupling is the size of eQVzz/h, for the isotope's tabulated quadrupole moment Q (Stone, IAEA, INDC(NDS)-0833, 2021). A site's number counts its element's sites in the structure's order.", "Spin–orbit coupling is left out, which can move the gradients at and beside W. In our tests it moved some heavy elements' by next to nothing, and Bi's in Bi₂Se₃ by over half.", "We haven't compared a gradient at W1 and W2 with measurement, so the known error doesn't cover it.", "The remaining notes are on the crystal's structure and ground state.", "The gap in r²SCAN+rVV10 is typically 20 to 30% too narrow, by our tests.", "With spin–orbit coupling a gap in r²SCAN+rVV10 is usually too narrow, so it needn't be nearer the real one than the gap without."], "caution": "The crystal's structure or ground state is in some doubt; see the notes after the results.", "structure": {"cell": {"a": 5.544, "b": 3.204, "c": 7.343, "beta": 120.31}, "sites": [["W", "1a", 0, 0, 0], ["W", "1b", 0.4943, 0.5, 0.9994], ["Se", "1a", 0.8442, 0, 0.2696], ["S", "1a", 0.5032, 0, 0.758], ["S", "1b", -0.0016, 0.5, 0.7539], ["S", "1b", 0.3274, 0.5, 0.2443]], "relaxed_in": "r²SCAN+rVV10", "starting_structure": "a calculated one from the Open Quantum Materials Database"}, "values": {"sites": {"W1": {"Vzz_1e21_V_per_m2": -17.6, "asymmetry": 0.08}, "W2": {"Vzz_1e21_V_per_m2": -17.1, "asymmetry": 0.06}, "Se": {"Vzz_1e21_V_per_m2": -7.34, "asymmetry": 0.18}, "S1": {"Vzz_1e21_V_per_m2": -4.85, "asymmetry": 0.11, "Vzz_axis": "at 50° to its shortest bond (to W)", "isotope": "33S", "quadrupole_coupling_size_MHz": 8.14, "highest_NQR_line_MHz": 4.08}, "S2": {"Vzz_1e21_V_per_m2": -4.65, "asymmetry": 0.11, "Vzz_axis": "at 49° to its shortest bond (to W)", "isotope": "33S", "quadrupole_coupling_size_MHz": 7.8, "highest_NQR_line_MHz": 3.91}, "S3": {"Vzz_1e21_V_per_m2": -5.14, "asymmetry": 0.06, "Vzz_axis": "at 50° to its shortest bond (to W)", "isotope": "33S", "quadrupole_coupling_size_MHz": 8.62, "highest_NQR_line_MHz": 4.31}}}, "ground_state": {"method": "r²SCAN+rVV10", "program": "dft", "energy_above_hull_meV_per_atom": 3, "magnetic_order": "none"}, "notes_on_the_results": {"notes": ["By Löwdin's projections, S1's p orbital along the axis of Vzz holds 1.56 electrons, and the two across it 1.40 each on average; S2's p orbital along the axis of Vzz holds 1.55 electrons, and the two across it 1.41 each on average; S3's p orbital along the axis of Vzz holds 1.56 electrons, and the two across it 1.40 each on average. These counts move charge from anions to cations, so they compare only between sites with like neighbours, and to about 0.03 electron. In our tests an imbalance of under 0.2 electron followed the gradient poorly.", "The remaining notes are on the crystal's structure and ground state.", "The crystal's relaxation moved far from the starting structure."]}, "run_times": {"this_property": ["r²SCAN+rVV10 single point with electric field gradients (6 atoms, 320 k-points): 13 s on 4 vCPUs (Intel Xeon).", "r²SCAN+rVV10 single point (6 atoms, 320 k-points): 21 s on 4 vCPUs (AMD EPYC).", "Together these used 2.3 vCPU-minutes."]}}